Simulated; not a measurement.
{"formula": "ZnSO4", "space_group": "Pnma", "property": "point defect", "of": {"defect": "interstitial Cu"}, "method": {"name": "HSE06 supercell at one k-point, with the atoms held where r²SCAN left them after a search in PBEsol, and corrected for its size", "program": "VASP 6.6.1, with our DFT code for the band gap and the permittivities, and pydefect 0.10.1 for the correction", "known_error": "Twelve levels of V to Ni in five semiconductors, none an oxide or halide, lay 0.2 eV too near the valence band on average and up to 0.75."}, "notes": ["Where Cu has a partly filled d or f shell, its levels are less sure, since its structures and spins come from semilocal functionals, and a hybrid too can misplace such a shell.", "Each charge's spin was chosen at a k-point that splits degenerate levels, and in PBEsol unless another came close there, so a higher one may be the true one. Only its likeliest places were calculated, so a lower one may have been missed. Only the nearest neighbours are listed, so longer bonds may be left out.", "The remaining notes are on the crystal's structure and ground state.", "The gap in r²SCAN is typically 20 to 30% too narrow, by our tests."], "caution": "Some of these results are doubtful; see the notes after them.", "values": {"host_band_gap_eV": 6.23, "stable_charges": [2, 1, 0], "further_charges_may_be_stable": true, "transition_levels": [{"charges": "+2/+1", "above_valence_band_eV": 2.37, "below_conduction_band_eV": 3.86}, {"charges": "+1/0", "above_valence_band_eV": null, "below_conduction_band_eV": null}]}, "structure": {"cell": {"a": 8.615, "b": 6.678, "c": 4.763}, "sites": [["Zn", "4a", 0, 0, 0], ["S", "4c", 0.1785, 0.25, 0.4709], ["O", "4c", 0.1261, 0.25, 0.7676], ["O", "4c", 0.353, 0.25, 0.453], ["O", "8d", 0.125, 0.0663, 0.3331]], "relaxed_in": "r²SCAN", "starting_structure": "a measured one from the Crystallography Open Database"}, "ground_state": {"method": "r²SCAN", "program": "our DFT code", "energy_above_hull_meV_per_atom": 0, "magnetic_order": "none"}, "notes_on_the_results": {"notes": ["By its imaginary polar vibration the perfect crystal would distort at 0 K, and these numbers are for the undistorted form.", "Charges from +3 to −1 were calculated, in a supercell of 96 atoms whose images lie 10.9 Å apart. There, at one mean-value k-point, away from Γ, VASP relaxed 13 defect structures with PBEsol, and then, with r²SCAN, the best at each charge that the defect held. A relaxation stops, often at its first step in the second functional, once it is predicted to gain under 4 meV more in the first or 8 meV in the second, and that gain is counted. One that runs out of steps may have up to 50 meV left. The size correction (after Kumagai and Oba) uses a static permittivity taken as 9 to 59 by axis. In our DFT code's perturbation theory with r²SCAN a polar vibration is imaginary, at 43i cm⁻¹, so the crystal has no static permittivity of its own, and that vibration is taken as real and very soft.", "VASP then ran HSE06 on three of the defect's structures and on the perfect cell, with the atoms held. Those are the states that were stable in r²SCAN or might become so, with any other spin that lay lowest in PBEsol but that neither of the two could hold, and the hybrid hasn't tested any other charge. The valence-band top is the perfect cell's highest level, moved by r²SCAN's step from its k-point to the true top, and the gap of 6.2 eV is HSE06's by our DFT code.", "As the Fermi level rises through the gap, the defect's charge goes from +2 to +1, then 0. (+2/+1) lies 2.37 eV above the valence-band top and 3.86 eV below the conduction-band bottom. (+1/0) isn't settled: at a charge of 0, its electron might trap itself in so polar a crystal, and no distortion that would trap it was calculated. It isn't known whether the defect can turn negative.", "Counting from the valence-band top, the study from r²SCAN's energies, in the same gap, has (+3/+2) at 0.21 eV; (+2/+1) at 2.40 eV; (+1/0) not settled.", "At a charge of +1, it has 4 O at 2.10 to 2.25 Å. At a charge of +2, with one unpaired electron and 79% of the atoms' spin on one Cu, it has 5 O at 2.01 to 2.28 Å.", "HSE06 often makes so wide a gap too narrow, by a few tenths of an eV or, in the widest, by over 2 eV, so levels may lie further from one edge or both than is given, and one just inside the true gap may be missed.", "Another form of this crystal is 2 meV per atom lower, so this one may be unstable to a distortion that this supercell can't hold."]}, "run_times": {"this_property": ["Our DFT code, r²SCAN single point (24 atoms, 36 k-points): 9 s on 4 vCPUs (Intel Xeon 6975P-C).", "Our DFT code, HSE06 single point (24 atoms, 24 k-points): 26 s on 16 vCPUs (AMD EPYC).", "Our DFT code, r²SCAN single point with band energies (24 atoms, 90 k-points, bands at 4 k-points): 14 s on 4 vCPUs (Intel Xeon).", "Our DFT code, r²SCAN DFPT Γ-point phonons, permittivity and Born charges with their ground state (24 atoms, 36 k-points, further k-points of its own for the field's response): 46 s on 16 vCPUs (AMD EPYC).", "pydefect, finite-size charge corrections, 18 runs: 2 to 4 s each on 4 vCPUs, summing to 51 s.", "Its runs, timed or not, include those on the perfect crystal, and the semilocal search for the defect's structures."]}}